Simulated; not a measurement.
{"formula": "K2Cu2TeO6", "space_group": "C2/m", "property": "magnetic ground state among collinear orders", "method": {"name": "r²SCAN+U (U = 3 eV on Cu)", "program": "dft", "known_error": "It can choose the wrong order, or give one to a crystal that really has none, and on three antiferromagnets of divalent Cu in our tests, r²SCAN with a U made the strongest coupling 1.3 to 1.9 times the measured one. Its competing phases and elements may have used any of our builds. Put on one zero, their energies agreed within 0.13 meV per atom in nine of ten, but about one magnetic run in fifty ended in another state."}, "notes": ["The moments are spins alone, and a site's is that within a sphere whose radius is about 0.4 of its atom's shortest bond.", "A label such as O1 counts that element's sites, in the structure's order.", "The values with spin–orbit coupling rest on a further run, with no atom moved and the spins started along c. All the others leave it out.", "In our tests on ten oxides and oxychlorides of divalent Cu, the gap in r²SCAN with a U missed measured ones by 0.4 eV on average, and was from 1.0 too narrow to 0.4 too wide."], "caution": "Some of these results are doubtful; see the notes after them.", "structure": {"cell": {"a": 5.799, "b": 8.747, "c": 6.693, "beta": 112.6}, "sites": [["K", "4g", 0, 0.1812, 0], ["Cu", "4h", 0, 0.3343, 0.5], ["Te", "2c", 0, 0, 0.5], ["O", "4i", 0.2522, 0, 0.362], ["O", "8j", 0.1843, 0.1615, 0.6874]], "relaxed_in": "r²SCAN+U (U = 3 eV on Cu)", "starting_structure": "a calculated one, made by putting other elements into a structure from the Materials Project or the Crystallography Open Database and relaxing it with the learned potential PET-OMat"}, "values": {"magnetic_order": "antiferromagnetic", "kind_of_order_is_decided_in_this_method": true, "net_moment_μB_per_formula_unit": 0.0, "site_moments_μB": {"Cu": [0.68, -0.68], "O1": [0.12, -0.12], "O2": [0.07, -0.07]}, "with_spin_orbit": {"sizes_of_spin_moments_μB": {"Cu": 0.68}}, "without_it_on_the_same_k_points": {"sizes_of_spin_moments_μB": {"Cu": 0.68}}, "list_of_orders": [{"order": "the ground state's order (spins opposed in none of the Cu–Cu pairs at 2.90 Å, half at 3.25 Å and none at 6.69 Å)", "energy_meV_per_magnetic_atom": -10.9}, {"order": "spins opposed in none of the Cu–Cu pairs at 2.90 Å, half at 3.25 Å and all at 6.69 Å", "energy_meV_per_magnetic_atom": -10.9}, {"order": "spins opposed in all of the Cu–Cu pairs at 2.90 Å, all at 3.25 Å and none at 6.69 Å", "energy_meV_per_magnetic_atom": -6.8}, {"order": "spins opposed in all of the Cu–Cu pairs at 2.90 Å, all at 3.25 Å and all at 6.69 Å", "energy_meV_per_magnetic_atom": -6.7}, {"order": "parallel spins", "energy_meV_per_magnetic_atom": 0}]}, "ground_state": {"method": "r²SCAN+U", "program": "dft", "energy_above_hull_meV_per_atom": 0}, "notes_on_the_results": {"notes": ["By their coarse meshes of k-points, the list's energies can be several meV off.", "Spins are parallel out to 2.90 Å, and opposed in half of the Cu–Cu pairs at 3.25 Å. The spins form (110) layers 1.5 to 3.1 Å apart, two up and two down.", "This is the lowest state found from 13 collinear starts. The list's distances and energies, per Cu, are from rougher runs with fewer k-points, on the structure relaxed from parallel spins. With the full k-points, and relaxed only where that promised a gain, this state lies 10.9 meV per Cu below parallel spins. Relaxing this order promised next to no gain, so its structure is the one to which the parallel start relaxed. The list leaves out further states, from −5.5 up.", "The electrons with a U may settle in several states, and this is the lowest that a search found in this cell."]}}